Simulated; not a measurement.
{"property": "core-level binding energies and their shifts (XPS)", "surface": "amorphous InGaZnO₄ with 6.9 OH per nm²", "species": "SiF4 (silicon tetrafluoride), adsorbed whole. Its Si is bonded to 1 O of the surface; 1 of its F is bonded to 1 In of the surface. Within the slab 2 Zn–O, 1 In–O and 1 O–H bonds opened and 1 Ga–O, 1 O–H and 1 Zn–O bonds formed.", "structure_from": "r²SCAN+rVV10 in our DFT code relaxed it, after a search with a learned potential. It's the lowest structure found in which the adsorbate stays whole, and its reactions, which may lead lower, weren't searched for. In that functional it lies at -1.44 eV from the clean slab and the free adsorbate.", "series": ["Core levels after adsorption of the compounds SiX4 on amorphous InGaZnO₄ with 6.9 OH per nm², changing the ligands", "Core levels after adsorption of SiF4 on hydroxylated amorphous oxides, changing the oxide"], "slab": "The slab was cut from a glass that the learned potential PET-MAD-S 1.6 quenched from the melt, and that r²SCAN+rVV10 relaxed to zero stress. Its lower part is held, and carries three split water molecules. That potential placed the water, and annealed the slab, and r²SCAN+rVV10 then chose among several forms. Here its cell has 55 O, 12 Zn, 12 In, 12 Ga, 14 H, Si and 4 F in all, on 1.16 nm², which makes 0.86 of the added species per nm². This is one patch of 1.2 nm² of one glass, whose sites differ from each other and from other patches'. The clean face is metastable, as a rearranged form of a slab of 105 atoms lies about 0.4 eV lower in r²SCAN+rVV10.", "definition": "A binding energy is the energy that takes one electron out of that atom's core shell, with the other electrons relaxed and the nuclei held, as in the main line of an X-ray photoelectron spectrum (XPS). It counts from the clean face's vacuum level, with the substrate's own lines held where they are on the clean face, as spectra are aligned in practice. A measured spectrum counts from the sample's Fermi level, and so lies several eV lower, so it's the distances between the lines here, the substrate's included, that compare with one. A shift is this line less the other, so that a positive one is a higher binding energy. Its initial-state part is the change in the depth of the shell's Kohn–Sham level without a hole, and its final-state part is the rest, which is negative where the hole is better screened. Satellites, multiplets and vibrations are left out.", "method": "Plane-wave PAW DFT in VASP 6.6.1, in r²SCAN, HSE06 and PBEsol, all on that one structure, with a cutoff of 450 eV, real-space projectors, Gaussian smearing of 0.05 eV, the Γ point, and the Coulomb kernel cut off across the vacuum. The PAW files are O, Zn, In_d, Ga_d, H, Si_GW and F. Each energy is the difference of two self-consistent total energies, with and without the hole (ΔSCF). The hole is spherical and has no spin, and the rest of the core is frozen. The runs have no spin. The electron leaves the slab. Our own classical correction turns the thin slab, with a hole in every cell, into a thick solid with one hole. It treats the hole as a charge in a layered dielectric (after Komsa and Pasquarello, Phys. Rev. Lett. 110, 095505, 2013), whose permittivity is the slab's own answer to a field in r²SCAN. With a hole the bands' fillings are held, with few or no empty bands, so VASP's warnings of too few bands and of their order are expected. The energy is minimised until a step gains under 3 meV, or for at most 16 steps (twice, if those still gain over 30), in PBEsol from the ground state's orbitals, and then in each other functional from the last one's. That aims at the state which grows out of the ground state, though where the hole pulls an empty level down, electrons can drift into it. Charges are Bader's, from critic2, and count the hole's own. They're only a rough guide to a shift, since a hole makes its atom's basin swell, and the border between two atoms of one element moves easily. So a species' gain of Bader electrons overstates what the hole draws from the slab, most of all where its atom is bonded to the surface. A bond here is a distance within about 0.4 Å of the sum of two covalent radii.", "scale": "The calculation gives only differences, so each functional is made to match one measured line of each element, which no shift depends on: Si 2p3/2 at 107.1 eV in SiH4 gas (our estimate from the 107.3 eV that Ozaki et al., 2016 give for Si 2p, which we take for the doublet's centre); F 1s at 694.31 eV in HF gas (as given by Beach, 1985); In 3d5/2 at 443.9 eV from the Fermi level in indium (as given by the X-Ray Data Booklet), with HSE06 made to match r²SCAN on InMe3 gas instead; O 1s at 539.9 eV in H2O gas (as given by Ozaki et al., 2016); Ga 2p3/2 at 1116.4 eV from the Fermi level in gallium (as given by the X-Ray Data Booklet), with HSE06 made to match r²SCAN on GaMe3 gas instead; Zn 2p3/2 at 1021.8 eV from the Fermi level in zinc (as given by the X-Ray Data Booklet), with HSE06 made to match r²SCAN on ZnMe2 gas instead. ", "known_errors": "Our lab check was on OH, water and small molecules on oxides, half of them on TiO₂. r²SCAN missed 14 measured shifts between two lines of one element in one sample by 0.30 eV on average, or 11% of their mean size (HSE06 by 0.31 eV and PBEsol by 0.29 eV), and by 1.1 at most, and had the right sign in 14 of the 14 of 0.2 eV or more. It missed 4 distances between lines of unlike elements by 0.34 eV on average, or 0.16% (HSE06 by 0.26 eV and PBEsol by 0.53 eV), and by 0.5 at most. That met our own marks. It had no case like this one, with such a species on this sort of substrate, so these values' errors may be larger. The scale of In, Ga and Zn is set in a metallic crystal, and carries over to other materials less well. On such scales r²SCAN's binding energies of gases were off from measurements by -0.1 to +0.1 eV for Sn, -1.2 to -0.3 eV for Ti, -1.1 to -0.3 eV for Cr, +0.3 to +0.4 eV for Fe and +0.2 to +0.9 eV for Co (at most 0.3%), and no other element was tested. A distance between such a line and another element's has that error too, and shifts between like compounds should be surer. On the molecules by which we chose the PAW files, r²SCAN's shifts differed on average from those of all-electron PySCF, whose whole core relaxes, by 0.18 eV for Si (7%; 6 molecules; 0.11 eV in the final-state part alone), 0.03 eV for F (3%; 8 molecules; 0.01 eV in the final-state part alone), 0.04 eV for In (2%; 3 molecules; 0.08 eV in the final-state part alone), 0.03 eV for O (2%; 8 molecules; 0.05 eV in the final-state part alone), 0.04 eV for Ga (2%; 4 molecules; 0.29 eV in the final-state part alone) and 0.14 eV for Zn (6%; 3 molecules; 0.29 eV in the final-state part alone). In tests on a few insulators and semiconductors, a line moved by 0.03 eV on average and 0.16 at most with the holes twice as far apart, at the same coverage (21 holes, in PBEsol); by 0.03 eV on average and 0.10 at most with a thicker slab (9 holes, in PBEsol); by 0.01 eV on average and 0.08 at most with a finer k-mesh (15 holes, in PBEsol); by 0.03 eV on average and 0.13 at most with a cutoff of 600 eV and exact projectors (9 holes, in r²SCAN). Between our thin slabs of one compound, the distance of the substrate's own lines from each other varies by up to about 0.4 eV (0.7 in SrTiO₃). No shift of a surface species from a free molecule was checked against measurements, and such a one also has the error of the face's vacuum level. The lines are for this coverage, and include the field of the species in the other cells. In three PBEsol tests outside metals, a quarter of the coverage moved a line by 0.14 to 0.37 eV, or 14 to 27% of the species' change to the vacuum level. A line also depends on its structure: bonds 0.02 Å shorter moved one molecule's Hf 4f by 0.22 eV.", "not_calculated": "The lines of 2 further sorts of atom in or beside the species.", "substrate": {"about": "Its own lines are of a hole on one atom near the clean slab's middle, which is only 5 Å under its outermost atoms, moved by their initial-state shifts to the mean of that element's atoms there.", "binding_energy_eV": {"In 3d5/2": {"r²SCAN": 448.97, "HSE06": 449.05, "PBEsol": 448.82}, "Ga 2p3/2": {"r²SCAN": 1121.72, "HSE06": 1121.84, "PBEsol": 1121.49}, "Zn 2p3/2": {"r²SCAN": 1025.85, "HSE06": 1025.97, "PBEsol": 1025.75}, "O 1s": {"r²SCAN": 534.55, "HSE06": 534.54, "PBEsol": 534.64}}, "standard_deviation_of_those_atoms'_levels_in_r²SCAN_eV": {"In": 0.35, "Ga": 0.36, "Zn": 0.21, "O": 0.43}, "electronic_permittivity_in_the_slab's_middle_in_r²SCAN": 4.0, "change_of_the_vacuum_level_from_the_clean_face's_in_r²SCAN_eV": 0.68}, "lines": [{"line": "Si 2p3/2", "atom": "Si1", "which_is": "Si in SiF4, bonded to 4 F, and to O of the surface", "atoms_like_it_with_itself": 1, "bond_lengths_ang": {"F": [1.59, 1.63, 1.66, 1.82], "surface O": [1.64]}, "height_over_the_clean_face's_outermost_heavy_atom_ang": 0.4, "binding_energy_eV": {"r²SCAN": 108.62, "HSE06": 108.73, "PBEsol": 108.26}, "shifts": [{"from": "free SiF4's Si bonded to 4 F", "eV": {"r²SCAN": -3.25, "HSE06": -3.25, "PBEsol": -3.34}, "initial-state_part_in_r²SCAN_eV": -1.3, "final-state_part_in_r²SCAN_eV": -1.95}], "in_r²SCAN": {"bader_charge_without_and_with_the_hole_e": [3.26, 3.51], "species'_gain_of_bader_electrons_with_the_hole": 0.31, "correction_for_the_hole's_images_already_included_eV": 2.91}}, {"line": "F 1s", "atom": "F2", "which_is": "F in SiF4, bonded to Si, and to In of the surface", "atoms_like_it_with_itself": 1, "bond_lengths_ang": {"Si": [1.82], "surface In": [2.22]}, "height_over_the_clean_face's_outermost_heavy_atom_ang": -0.1, "binding_energy_eV": {"r²SCAN": 690.39, "HSE06": 690.35, "PBEsol": 690.25}, "shifts": [{"from": "free SiF4's F bonded to Si", "eV": {"r²SCAN": -4.18, "HSE06": -4.2, "PBEsol": -4.27}, "initial-state_part_in_r²SCAN_eV": -1.73, "final-state_part_in_r²SCAN_eV": -2.45}], "in_r²SCAN": {"bader_charge_without_and_with_the_hole_e": [-0.83, -0.06], "species'_gain_of_bader_electrons_with_the_hole": 0.18, "correction_for_the_hole's_images_already_included_eV": 2.81}}, {"line": "F 1s", "atom": "F3", "which_is": "F in SiF4, bonded to Si", "atoms_like_it_with_itself": 2, "bond_lengths_ang": {"Si": [1.63]}, "height_over_the_clean_face's_outermost_heavy_atom_ang": 1.0, "binding_energy_eV": {"r²SCAN": 690.55, "HSE06": 690.52, "PBEsol": 690.49}, "shifts": [{"from": "free SiF4's F bonded to Si", "eV": {"r²SCAN": -4.02, "HSE06": -4.03, "PBEsol": -4.04}, "initial-state_part_in_r²SCAN_eV": -2.5, "final-state_part_in_r²SCAN_eV": -1.52}], "in_r²SCAN": {"bader_charge_without_and_with_the_hole_e": [-0.84, -0.01], "species'_gain_of_bader_electrons_with_the_hole": 0.13, "range_of_the_like_atoms'_initial-state_shifts_from_this_one_eV": [0.0, 0.66], "correction_for_the_hole's_images_already_included_eV": 3.01}}, {"line": "F 1s", "atom": "F4", "which_is": "F in SiF4, bonded to Si", "atoms_like_it_with_itself": 1, "bond_lengths_ang": {"Si": [1.66]}, "height_over_the_clean_face's_outermost_heavy_atom_ang": 0.0, "binding_energy_eV": {"r²SCAN": 691.53, "HSE06": 691.52, "PBEsol": 691.35}, "shifts": [{"from": "free SiF4's F bonded to Si", "eV": {"r²SCAN": -3.04, "HSE06": -3.03, "PBEsol": -3.18}, "initial-state_part_in_r²SCAN_eV": -1.11, "final-state_part_in_r²SCAN_eV": -1.93}], "in_r²SCAN": {"bader_charge_without_and_with_the_hole_e": [-0.85, -0.04], "species'_gain_of_bader_electrons_with_the_hole": 0.14, "correction_for_the_hole's_images_already_included_eV": 2.86}}, {"line": "In 3d5/2", "atom": "In5", "which_is": "surface In bonded to 4 O, and to F of the species", "atoms_like_it_with_itself": 1, "bond_lengths_ang": {"O": [2.01, 2.08, 2.17, 2.2], "species F": [2.22]}, "height_over_the_clean_face's_outermost_heavy_atom_ang": -1.4, "binding_energy_eV": {"r²SCAN": 450.09, "HSE06": 450.22, "PBEsol": 449.87}, "shifts": [{"from": "the substrate's own line", "eV": {"r²SCAN": 1.12, "HSE06": 1.17, "PBEsol": 1.05}, "initial-state_part_in_r²SCAN_eV": 0.76, "final-state_part_in_r²SCAN_eV": 0.36}], "in_r²SCAN": {"bader_charge_without_and_with_the_hole_e": [1.99, 2.44], "correction_for_the_hole's_images_already_included_eV": 2.61}}, {"line": "O 1s", "atom": "O6", "which_is": "surface O bonded to 2 Zn, and to Si of the species", "atoms_like_it_with_itself": 1, "bond_lengths_ang": {"Zn": [2.0, 2.06], "species Si": [1.64]}, "hydrogen_bonds": ["accepted from O, 1.64 Å from the H"], "height_over_the_clean_face's_outermost_heavy_atom_ang": -0.8, "binding_energy_eV": {"r²SCAN": 536.26, "HSE06": 536.28, "PBEsol": 536.31}, "shifts": [{"from": "the substrate's own line", "eV": {"r²SCAN": 1.72, "HSE06": 1.74, "PBEsol": 1.67}, "initial-state_part_in_r²SCAN_eV": 0.66, "final-state_part_in_r²SCAN_eV": 1.06}], "in_r²SCAN": {"bader_charge_without_and_with_the_hole_e": [-1.46, -0.87], "correction_for_the_hole's_images_already_included_eV": 2.73}}, {"line": "Ga 2p3/2", "atom": "Ga7", "which_is": "surface Ga bonded to 5 O", "atoms_like_it_with_itself": 1, "bond_lengths_ang": {"O": [1.85, 1.87, 1.96, 2.01, 2.07]}, "height_over_the_clean_face's_outermost_heavy_atom_ang": -4.3, "binding_energy_eV": {"r²SCAN": 1121.94, "HSE06": 1122.09, "PBEsol": 1121.72}, "shifts": [{"from": "the substrate's own line", "eV": {"r²SCAN": 0.22, "HSE06": 0.25, "PBEsol": 0.23}, "initial-state_part_in_r²SCAN_eV": 0.05, "final-state_part_in_r²SCAN_eV": 0.17}], "in_r²SCAN": {"bader_charge_without_and_with_the_hole_e": [1.92, 2.3], "correction_for_the_hole's_images_already_included_eV": 2.42}}, {"line": "Zn 2p3/2", "atom": "Zn8", "which_is": "surface Zn bonded to 4 O", "atoms_like_it_with_itself": 2, "bond_lengths_ang": {"O": [1.86, 1.97, 2.01, 2.06]}, "height_over_the_clean_face's_outermost_heavy_atom_ang": -1.0, "binding_energy_eV": {"r²SCAN": 1026.33, "HSE06": 1026.46, "PBEsol": 1026.23}, "shifts": [{"from": "the substrate's own line", "eV": {"r²SCAN": 0.48, "HSE06": 0.49, "PBEsol": 0.49}, "initial-state_part_in_r²SCAN_eV": 0.01, "final-state_part_in_r²SCAN_eV": 0.47}], "in_r²SCAN": {"bader_charge_without_and_with_the_hole_e": [1.34, 1.94], "range_of_the_like_atoms'_initial-state_shifts_from_this_one_eV": [0.0, 0.32], "correction_for_the_hole's_images_already_included_eV": 2.68}}], "agreement_of_the_functionals": {"shifts_whose_sign_they_agree_on": 8, "shifts_whose_sign_they_disagree_on": 0, "their_mean_span": "0.07 eV, or 3% of the shifts' mean size"}, "clean_face's_top_atoms'_binding_energies_in_r²SCAN_eV": ["O bonded to H, Ga and In, 2.7 Å deep: 535.99", "O bonded to H, Ga and In, 0.3 Å deep: 537.20", "Ga bonded to 4 O, 2.0 Å deep: 1121.90", "Ga bonded to 4 O, 2.5 Å deep: 1122.23", "Zn bonded to 4 O, 1.8 Å deep: 1026.25", "In bonded to 5 O, 1.4 Å deep: 449.67", "O bonded to H and Ga, 0.0 Å deep: 536.09", "O bonded to H and Ga, 0.4 Å deep: 536.46", "O bonded to H and 2 Zn, 1.8 Å deep: 536.45", "O bonded to H, In and Zn, 0.5 Å deep: 535.83", "Ga bonded to 5 O, 1.8 Å deep: 1122.26"], "structure": {"about": "In Å, with z along the outward normal. The atoms with lines are numbered, and the rest of the species and the slab's nearest atoms follow.", "cell_ang": [[10.829, 0.0, 0.0], [0.318, 10.751, 0.0], [0.0, 0.0, 24.0]], "atoms": ["Si1 0.00 0.00 0.00", "F2 -1.19 1.27 -0.55", "F3 1.24 -0.89 0.58", "F4 1.07 1.19 -0.43", "In5 -0.27 2.83 -1.83", "O6 -0.47 -1.04 -1.18", "Ga7 -5.88 -3.09 -4.75", "Zn8 -2.25 -2.05 -1.38", "F -0.83 -0.02 1.36", "H 0.81 -2.02 -1.47", "O -5.89 -4.94 -4.75", "O -2.76 -3.83 -1.17", "O -7.08 -1.92 -3.94", "O -4.26 -2.36 -5.59", "O -3.57 -0.79 -0.62", "Zn -0.56 -0.40 -3.07", "O -6.76 -2.89 -6.55", "O -0.30 1.47 -3.30", "O -2.40 -1.05 -3.12", "O -4.91 -2.85 -2.94", "O -1.01 4.44 -0.74", "O 1.78 3.54 -1.69", "O -0.91 4.21 -3.42", "H 2.21 3.25 -0.88", "H -3.36 -0.42 0.24", "O 1.53 -2.55 -1.91", "H -7.09 -1.11 -0.31", "H 2.38 -2.33 -1.41", "H -1.59 4.36 0.03", "Ga -6.04 -1.44 -2.48", "O -3.08 2.20 -2.52", "Zn -3.57 0.42 -2.12", "O -0.68 -4.04 -2.97"]}, "run_times": ["the ground state of a slab in VASP, in PBEsol and then r²SCAN and then HSE06, with its answer to a field (110 atoms): 1,857 s on 16 vCPUs (AMD EPYC).", "a core hole of a slab in VASP, in PBEsol and then r²SCAN and then HSE06, 8 runs (110 atoms): 861 to 1,581 s each on 16 vCPUs (AMD EPYC, Intel Xeon)."]}